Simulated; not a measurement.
{"formula": "LaPt", "space_group": "Cmcm", "property": "Raman spectrum", "method": {"name": "harmonic modes at Γ, from force constants by perturbation theory in r²SCAN", "program": "The DFT code, with our own scripts for the modes and their symmetries", "known_error": "In our tests on 8 metals, half of 23 measured Raman lines were met within 2.1%, but three were 13 to 15% off."}, "notes": ["The lines' areas aren't calculated.", "The k-points can move a metal's low modes far: in our tests a denser mesh raised one by half in one metal, and made a large imaginary one real in another.", "The values leave out spin–orbit coupling."], "caution": "Some of these results are doubtful; see the notes after them.", "structure": {"cell": {"a": 3.987, "b": 11.176, "c": 4.541}, "sites": [["La", "4c", 0, 0.1352, 0.25], ["Pt", "4c", 0, 0.4081, 0.25]], "relaxed_in": "r²SCAN", "starting_structure": "a calculated one from the Materials Project"}, "values": {"lines_allowed_by_symmetry": 6, "strongest_line_cm-1": null, "strongest_line_percent_of_area": null, "strongest_line_efficiency_1e-9_per_cm_per_sr": null, "total_efficiency_1e-9_per_cm_per_sr": null, "lines": [{"frequency_cm-1": 60, "symmetry": "B1g", "kinetic_energy_and_motion": "Pt 82%, La 18%"}, {"frequency_cm-1": 68, "symmetry": "B3g", "kinetic_energy_and_motion": "Pt 83%, La 17%"}, {"frequency_cm-1": 78, "symmetry": "Ag", "kinetic_energy_and_motion": "Pt 98%"}, {"frequency_cm-1": 93, "symmetry": "B1g", "kinetic_energy_and_motion": "La 82%, Pt 18%"}, {"frequency_cm-1": 114, "symmetry": "B3g", "kinetic_energy_and_motion": "La 83%, Pt 17%"}, {"frequency_cm-1": 127, "symmetry": "Ag", "kinetic_energy_and_motion": "La 98%"}], "optical_modes_by_where_symmetry_allows_them": {"Raman": "2Ag + 2B1g + 2B3g", "infrared": "B1u + B2u + B3u"}}, "ground_state": {"method": "r²SCAN", "program": "dft", "energy_above_hull_meV_per_atom": 0, "magnetic_order": "none"}, "notes_on_the_results": {"notes": ["In r²SCAN the crystal has no gap, so any laser would be in resonance.", "A separate calculation of its harmonic spectrum, by frozen waves, found no imaginary mode at its own wavevectors."]}, "run_times": {"this_property": ["r²SCAN DFPT Γ-point phonons with their ground state (4 atoms, 2,112 k-points): 5.1 min on 16 vCPUs (AMD EPYC)."]}}